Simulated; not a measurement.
{"formula": "Ba3SrAu2", "space_group": "C2/m", "property": "plasma frequency and Fermi velocity", "method": {"name": "r²SCAN+rVV10", "program": "The DFT code and BoltzTraP2 26.3.1", "known_error": "In our tests on 28 metals, its plasma frequencies missed the measured ones by 13% in the median and were mostly too high, most of all in the magnets Fe and FeSn, at 1.7 and 2.6 times the measured."}, "notes": ["BoltzTraP2 interpolated the bands from 2008 irreducible k-points. The sums over the Fermi surface are at 300 K, without spin–orbit coupling. The plasma frequency is Drude's, unscreened. All electrons are taken to have one mean free path λ, which isn't calculated. Correlations that make electrons heavier are left out.", "These are the figures of the magnetic order that is given, and can change much with that order."], "caution": "The crystal's structure or ground state is in some doubt; see the notes after the results.", "structure": {"cell": {"a": 20.11, "b": 4.652, "c": 14.93, "beta": 127.53}, "sites": [["Ba", "4i", 0.0591, 0, 0.1892], ["Ba", "4i", 0.1863, 0, 0.559], ["Ba", "4i", 0.3089, 0, 0.9402], ["Sr", "4i", 0.442, 0, 0.3088], ["Au", "4i", 0.123, 0, 0.8684], ["Au", "4i", 0.3758, 0, 0.6257]], "relaxed_in": "r²SCAN+rVV10", "starting_structure": "a calculated one from the Alexandria database"}, "values": {"plasma_frequency_eV": 2.24, "rms_fermi_velocity_1e5_m_per_s": 3.16, "resistivity_times_mean_free_path_1e-16_ohm_m2": 33.3, "lowest_plasma_frequency_eV": 1.99, "highest_plasma_frequency_eV": 2.48, "resistivity_times_mean_free_path_along_best_axis_1e-16_ohm_m2": 28.5, "resistivity_times_mean_free_path_along_worst_axis_1e-16_ohm_m2": 39.1, "spin_polarisation_of_current_percent": 2}, "ground_state": {"method": "r²SCAN+rVV10", "program": "dft", "energy_above_hull_meV_per_atom": 30, "magnetic_order": "ferromagnetic", "kind_of_order_is_decided_in_this_method": false}, "notes_on_the_results": {"notes": ["The plasma frequency is 2.48 eV at 15° from c, 2.22 at 15° from the normal to the bc plane and 1.99 along b, with a root mean square of 2.24.", "The resistivity times λ is 28.5 × 10⁻¹⁶ Ω m² at 5° from [10−1], 33.9 at 16° from [101] and 39.1 along b, with a harmonic mean of 33.3.", "The mean plasma frequency is 1.60 eV for the majority spin and 1.57 eV for the minority spin, which add in squares. In these sums the two spins have 0.45 and 0.43 states per eV and atom, with root-mean-square velocities of 3.16 and 3.17 × 10⁵ m/s. With one relaxation time, the current's spin polarisation is 2%, in favour of the majority spin.", "The remaining notes are on the crystal's structure and ground state.", "The magnetic order is undecided, since no order with opposed spins was tried. DFT often gives a metal weak moments that the real one lacks, so this one's may not be real."]}, "run_times": {"this_property": ["r²SCAN+rVV10 single point with band energies, 13 runs (12 atoms, 192 k-points, spin-polarised): from 92 s (bands at 393 k-points) to 3.0 min (bands at 502 k-points) on 16 vCPUs (AMD EPYC), summing to 30 min.", "BoltzTraP2, band interpolation and Boltzmann transport, 5 runs (12 atoms): from 3 s (15 bands, 119 irreducible k-points) to 30 s (16 bands, 2,008 irreducible k-points) on 4 vCPUs (AMD EPYC), summing to 46 s.", "Together these used 8.0 vCPU-hours."]}}